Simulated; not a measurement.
{"series": "Core levels after a step on bare monoclinic HfO₂(-111): a precursor of Zr dissociates at its bond to NMe₂", "what_changes": "the rest of the precursor", "about": "These values are gathered from the members' own records, and the series may have further members that aren't given here. A pair of members is compared in the methods that have both. The methods disagree on it if two put it in opposite orders, each by more than any stated margin, and it's otherwise too close to tell if one is within that margin. Signs are counted likewise. A percentage is null where the mean size is within the margin. Agreement between methods doesn't show that they're right.", "quantities": [{"quantity": "Zr 3d5/2 binding energy from the clean face's vacuum level, in eV", "methods_and_checks": ["Plane-wave PAW DFT in VASP 6.6.1, as the difference of total energies with and without a core hole, corrected on a surface for the hole's periodic images. Each functional takes the same structure, which r²SCAN+rVV10 in our DFT code relaxed, mostly from a learned potential's proposal. Each element's binding energies are tied to one measured line, so the functionals' agreement on their size shows little, and it's their changes between members that test them. The runs have a frozen core, and on our test molecules r²SCAN's 2p shifts of Al, Si, P and S were on average 6 to 7% larger than all-electron PySCF's, by up to 0.6 eV, and some metals' were off by as large a share or more. A small shift whose initial- and final-state parts nearly cancel can be off by a larger one. A member with unlike atoms of an element gives the sort that its note names. Unless the quantity names an element, that atom can be of another element from one member to the next, as the one that binds comes first. Outside metals each face has its own zero, its vacuum level, so a change of binding energy between faces includes that of their potentials, and spectra wouldn't show it as it stands. Members can differ in their site and coverage, and their own records have the known errors."], "members": [{"member": "Zr(NMe₂)₄", "note": "3d5/2 of Zr in C6H18N3Zr, bonded to 3 N, and to 3 O of the surface; its own record has a doubt; its sort is unchecked against measurements", "r²SCAN": 186.31, "HSE06": 186.33, "PBEsol": 186.0}, {"member": "ZrCp(NMe₂)₃", "note": "3d5/2 of Zr in C9H17N2Zr, bonded to 2 N and 5 C, and to 2 O of the surface; its own record has a doubt; its sort is unchecked against measurements", "r²SCAN": 186.66, "HSE06": 186.65, "PBEsol": 186.37}], "agreement": {"margin": 0.1, "all methods": {"on_each_member's_sign": {"agree": 2, "disagree": 0}, "on_each_pair's_order": {"agree": 1, "disagree": 0}}, "HSE06 against r²SCAN": {"on_each_member's_sign": {"agree": 2, "disagree": 0}, "on_each_pair's_order": {"agree": 1, "disagree": 0}, "mean_difference": 0.005, "mean_absolute_difference_as_percent_of_the_mean_size": 0.0, "mean_absolute_difference_in_changes_between_members_as_percent_of_their_mean_size": 8.6}, "PBEsol against r²SCAN": {"on_each_member's_sign": {"agree": 2, "disagree": 0}, "on_each_pair's_order": {"agree": 1, "disagree": 0}, "mean_difference": -0.3, "mean_absolute_difference_as_percent_of_the_mean_size": 0.2, "mean_absolute_difference_in_changes_between_members_as_percent_of_their_mean_size": 5.7}}}, {"quantity": "N 1s binding energy from the clean face's vacuum level, in eV", "methods_and_checks": ["Plane-wave PAW DFT in VASP 6.6.1, as the difference of total energies with and without a core hole, corrected on a surface for the hole's periodic images. Each functional takes the same structure, which r²SCAN+rVV10 in our DFT code relaxed, mostly from a learned potential's proposal. Each element's binding energies are tied to one measured line, so the functionals' agreement on their size shows little, and it's their changes between members that test them. The runs have a frozen core, and on our test molecules r²SCAN's 2p shifts of Al, Si, P and S were on average 6 to 7% larger than all-electron PySCF's, by up to 0.6 eV, and some metals' were off by as large a share or more. A small shift whose initial- and final-state parts nearly cancel can be off by a larger one. A member with unlike atoms of an element gives the sort that its note names. Unless the quantity names an element, that atom can be of another element from one member to the next, as the one that binds comes first. Outside metals each face has its own zero, its vacuum level, so a change of binding energy between faces includes that of their potentials, and spectra wouldn't show it as it stands. Members can differ in their site and coverage, and their own records have the known errors."], "members": [{"member": "Zr(NMe₂)₄", "note": "1s of N in C2H6N, bonded to 2 C, and to Hf of the surface; its own record has a doubt; its sort is unchecked against measurements", "r²SCAN": 402.09, "HSE06": 402.08, "PBEsol": 402.31}, {"member": "ZrCp(NMe₂)₃", "note": "1s of N in C9H17N2Zr, bonded to 2 C and Zr, and to Hf of the surface; its own record has a doubt; its sort is unchecked against measurements", "r²SCAN": 403.46, "HSE06": 403.52, "PBEsol": 403.66}], "agreement": {"margin": 0.1, "all methods": {"on_each_member's_sign": {"agree": 2, "disagree": 0}, "on_each_pair's_order": {"agree": 1, "disagree": 0}}, "HSE06 against r²SCAN": {"on_each_member's_sign": {"agree": 2, "disagree": 0}, "on_each_pair's_order": {"agree": 1, "disagree": 0}, "mean_difference": 0.025, "mean_absolute_difference_as_percent_of_the_mean_size": 0.0, "mean_absolute_difference_in_changes_between_members_as_percent_of_their_mean_size": 5.1}, "PBEsol against r²SCAN": {"on_each_member's_sign": {"agree": 2, "disagree": 0}, "on_each_pair's_order": {"agree": 1, "disagree": 0}, "mean_difference": 0.21, "mean_absolute_difference_as_percent_of_the_mean_size": 0.1, "mean_absolute_difference_in_changes_between_members_as_percent_of_their_mean_size": 1.5}}}, {"quantity": "C 1s binding energy from the clean face's vacuum level, in eV", "methods_and_checks": ["Plane-wave PAW DFT in VASP 6.6.1, as the difference of total energies with and without a core hole, corrected on a surface for the hole's periodic images. Each functional takes the same structure, which r²SCAN+rVV10 in our DFT code relaxed, mostly from a learned potential's proposal. Each element's binding energies are tied to one measured line, so the functionals' agreement on their size shows little, and it's their changes between members that test them. The runs have a frozen core, and on our test molecules r²SCAN's 2p shifts of Al, Si, P and S were on average 6 to 7% larger than all-electron PySCF's, by up to 0.6 eV, and some metals' were off by as large a share or more. A small shift whose initial- and final-state parts nearly cancel can be off by a larger one. A member with unlike atoms of an element gives the sort that its note names. Unless the quantity names an element, that atom can be of another element from one member to the next, as the one that binds comes first. Outside metals each face has its own zero, its vacuum level, so a change of binding energy between faces includes that of their potentials, and spectra wouldn't show it as it stands. Members can differ in their site and coverage, and their own records have the known errors."], "members": [{"member": "Zr(NMe₂)₄", "note": "1s of C in C6H18N3Zr, bonded to 3 H and N; its own record has a doubt; its sort is unchecked against measurements", "r²SCAN": 290.77, "HSE06": 290.81, "PBEsol": 290.73}, {"member": "ZrCp(NMe₂)₃", "note": "1s of C in C9H17N2Zr, bonded to 3 H and N; the mean of 3 at 290.68 and 1 at 291.07 in r²SCAN; its own record has a doubt; its sort is unchecked against measurements", "r²SCAN": 290.77, "HSE06": 290.83, "PBEsol": 290.73}], "agreement": {"margin": 0.1, "all methods": {"on_each_member's_sign": {"agree": 2, "disagree": 0}, "on_each_pair's_order": {"agree": 0, "disagree": 0, "too_close_to_tell": 1}}, "HSE06 against r²SCAN": {"on_each_member's_sign": {"agree": 2, "disagree": 0}, "on_each_pair's_order": {"agree": 0, "disagree": 0, "too_close_to_tell": 1}, "mean_difference": 0.05, "mean_absolute_difference_as_percent_of_the_mean_size": 0.0, "mean_absolute_difference_in_changes_between_members_as_percent_of_their_mean_size": null}, "PBEsol against r²SCAN": {"on_each_member's_sign": {"agree": 2, "disagree": 0}, "on_each_pair's_order": {"agree": 0, "disagree": 0, "too_close_to_tell": 1}, "mean_difference": -0.04, "mean_absolute_difference_as_percent_of_the_mean_size": 0.0, "mean_absolute_difference_in_changes_between_members_as_percent_of_their_mean_size": null}}}, {"quantity": "shift from the substrate's own line, of a surface atom that the species has changed, in eV", "methods_and_checks": ["Plane-wave PAW DFT in VASP 6.6.1, as the difference of total energies with and without a core hole, corrected on a surface for the hole's periodic images. Each functional takes the same structure, which r²SCAN+rVV10 in our DFT code relaxed, mostly from a learned potential's proposal. Each element's binding energies are tied to one measured line, so the functionals' agreement on their size shows little, and it's their changes between members that test them. The runs have a frozen core, and on our test molecules r²SCAN's 2p shifts of Al, Si, P and S were on average 6 to 7% larger than all-electron PySCF's, by up to 0.6 eV, and some metals' were off by as large a share or more. A small shift whose initial- and final-state parts nearly cancel can be off by a larger one. A member with unlike atoms of an element gives the sort that its note names. Unless the quantity names an element, that atom can be of another element from one member to the next, as the one that binds comes first. Outside metals each face has its own zero, its vacuum level, so a change of binding energy between faces includes that of their potentials, and spectra wouldn't show it as it stands. Members can differ in their site and coverage, and their own records have the known errors."], "members": [{"member": "Zr(NMe₂)₄", "note": "1s of surface O bonded to 2 Hf, and to Zr of the species; its own record has a doubt; its sort is unchecked against measurements", "r²SCAN": -0.16, "HSE06": -0.16, "PBEsol": -0.15}, {"member": "ZrCp(NMe₂)₃", "note": "4f7/2 of surface Hf bonded to 6 O, and to N of the species; its own record has a doubt; its sort is unchecked against measurements", "r²SCAN": -0.03, "HSE06": 0.0, "PBEsol": -0.04}], "agreement": {"margin": 0.1, "all methods": {"on_each_member's_sign": {"agree": 1, "disagree": 0, "too_close_to_tell": 1}, "on_each_pair's_order": {"agree": 1, "disagree": 0}}, "HSE06 against r²SCAN": {"on_each_member's_sign": {"agree": 1, "disagree": 0, "too_close_to_tell": 1}, "on_each_pair's_order": {"agree": 1, "disagree": 0}, "mean_difference": 0.015, "mean_absolute_difference_as_percent_of_the_mean_size": null, "mean_absolute_difference_in_changes_between_members_as_percent_of_their_mean_size": 23.1}, "PBEsol against r²SCAN": {"on_each_member's_sign": {"agree": 1, "disagree": 0, "too_close_to_tell": 1}, "on_each_pair's_order": {"agree": 1, "disagree": 0}, "mean_difference": 0.0, "mean_absolute_difference_as_percent_of_the_mean_size": null, "mean_absolute_difference_in_changes_between_members_as_percent_of_their_mean_size": 15.4}}}]}